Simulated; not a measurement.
{"formula": "Ba2Pt4Sn3Ge", "space_group": "P-4m2", "property": "orbital make-up of the electronic states", "method": {"name": "r²SCAN, with Löwdin's projections of the states", "program": "our DFT code", "known_error": "In our tests on 61 crystals, our DFT code and VASP agreed within 0.05 eV on a centre and 1 point on a share nine times in ten, but another choice of orbitals often changes a share by 10 to 60% of itself, and typically moves a centre by 0.1 eV, or by 0.3 for an early metal's d and 0.7 for a metal's p."}, "notes": ["Our DFT code projects the states on free atoms' orbitals, made orthogonal by Löwdin's method, and our own script averages over energy, so counts and shares are approximate.", "A shell's centre is the mean energy of the middle 80% of its filled states, over all its element's atoms, and its marks are the means around their 10% and 90% points. Its count includes its share of the bonds, so a formally empty shell has one too.", "Energies are from the Fermi level, and states are counted down to −12 eV, or −17 for Ba 5p, Sn 5s, Sn 5p, Ge 4s and Ge 4p. A shell may have gaps between its marks, so its centre is a mean and needn't be a level. Weight in a distant band can pull a mark far out, and the centre too.", "Densities of states are of both spins, and are converged to about 5%, except beside narrow peaks and in dips. Those at the Fermi level are averaged over about 0.1 eV, so beside a steep edge they take in its tail.", "The rest of the states lies in shells that aren't named, such as most elements' outer s, or in no orbital, as between the atoms. Most metals' empty p shells aren't projected on, so their neighbours' counts and shares take in part of that weight.", "The empty d shell of Ba is projected on for the shares, and not for the counts.", "The d shell of Ba is wide enough to take in part of the neighbours' states, so its weight at the Fermi level can be too high.", "These states are calculated without spin–orbit coupling, which would split Ba 5p, Pt 5d and Sn 5p."], "structure": {"cell": {"a": 4.718, "c": 10.574}, "sites": [["Ba", "2g", 0, 0.5, 0.2534], ["Pt", "1a", 0, 0, 0], ["Pt", "1b", 0.5, 0.5, 0], ["Pt", "2g", 0, 0.5, 0.6164], ["Sn", "1c", 0.5, 0.5, 0.5], ["Sn", "2g", 0, 0.5, 0.8765], ["Ge", "1d", 0, 0, 0.5]], "relaxed_in": "r²SCAN", "starting_structure": "a calculated one from the Alexandria database"}, "values": {"filled_shells": {"Ba 5p": {"electrons_per_atom": 6.0, "centre_eV": -13.33, "lower_mark_eV": -13.5, "upper_mark_eV": -12.3}, "Pt 5d": {"electrons_per_atom": 9.1, "centre_eV": -3.27, "lower_mark_eV": -4.7, "upper_mark_eV": -1.8}, "Sn 5s": {"electrons_per_atom": 1.5, "centre_eV": -7.57, "lower_mark_eV": -9.3, "upper_mark_eV": -1.8}, "Sn 5p": {"electrons_per_atom": 2.9, "centre_eV": -3.19, "lower_mark_eV": -6.4, "upper_mark_eV": -0.4}, "Ge 4s": {"electrons_per_atom": 1.6, "centre_eV": -8.36, "lower_mark_eV": -10.0, "upper_mark_eV": -2.5}, "Ge 4p": {"electrons_per_atom": 2.9, "centre_eV": -2.97, "lower_mark_eV": -6.6, "upper_mark_eV": -0.4}}, "states_at_the_fermi_level_per_eV_per_atom": 0.47, "mean_states_per_eV_per_atom_in_ranges_from_the_fermi_level": {"−1.5 to 0 eV": 0.54, "−0.3 to 0 eV": 0.54, "0 to 0.3 eV": 0.45, "0 to 1.5 eV": 0.42}, "shares_at_the_fermi_level_percent": {"Sn 5p": 35, "Pt 5d": 24, "Ba 5d": 20, "Ge 4p": 9, "Sn 5s": 3, "Ge 4s": 1, "the rest": 9}, "states_at_the_fermi_level_per_eV_per_atom_of_its_element": {"Ba 5d": 0.46, "Pt 5d": 0.29, "Sn 5s": 0.049, "Sn 5p": 0.55, "Ge 4s": 0.05, "Ge 4p": 0.41}}, "ground_state": {"method": "r²SCAN", "program": "our DFT code", "energy_above_hull_meV_per_atom": 42, "magnetic_order": "none"}, "notes_on_the_results": {"notes": ["Within 1.5 eV of the Fermi level the density of states, per eV and atom and averaged over about 0.1 eV, is highest (0.61) at −0.85 eV. Within 1.5 eV of the Fermi level it is lowest (0.28) at the upper end of that range."]}, "run_times": {"this_property": ["Our DFT code, r²SCAN single point with density of states, 2 runs (10 atoms, 256 k-points, 1,372-point k-mesh for the density of states): 38 to 41 s each on 16 vCPUs (AMD EPYC).", "Of these, the runs added for the analysis of the shells (methods run: r²SCAN) used 11 vCPU-minutes.", "Of these, the runs added for the analysis of the Fermi level (methods run: r²SCAN) used 10 vCPU-minutes.", "A calculation may also rest on runs that weren't added for it."]}}